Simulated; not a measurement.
{"defect": "interstitial B", "place": "1.5 Å from the electrode's outer plane at interface 1", "stack": "amorphous HfO₂ and amorphous SiO₂ between TiN(001) electrodes with 1.7 more O per nm²", "series": ["Interstitial B, in a stack of amorphous HfO₂ and amorphous SiO₂ between TiN(001) electrodes with 1.7 more O per nm², by its depth", "Interstitials at interface 1, in a stack of amorphous HfO₂ and amorphous SiO₂ between TiN(001) electrodes with 1.7 more O per nm², by the element"], "model": "The clean cell has 311 atoms and an area of 116 Å², with sides of 10.8 and 10.8 Å. It repeats the electrode and the oxide with no vacuum, so it's a shorted capacitor with two interfaces, whose outer planes of metal are 23.0 Å apart. The amorphous HfO₂ lies at interface 1 and reaches 12.2 Å from it, and the amorphous SiO₂ at interface 2. The electrode is 5 atomic planes of rock-salt TiN(001). It has r²SCAN's lattice. The oxide has 2 O atoms beyond its formula for each interface. So thin a glass lies partly in layers along the electrodes. The clean stack has fields of its own, which a charged defect feels: its bands fall towards the boundary between the oxides from both sides, by about 1.2 eV through the SiO₂. The learned potential PET-MAD melted the oxide and cooled it over 19 ps to its bulk's density, with springs that kept the electrode whole, the silica fully bonded and the layers from mixing. r²SCAN took the lowest of 3 such stacks, tried 56 local disturbances on it (none of the last round lowered it by over 0.06 eV), and relaxed its atoms and period. It is one model, and a real interface has many structures. A barrier comes from a straight line through the oxide's inner potentials, extended towards the metal, though in a glass they can bend. ", "method": "Plane-wave PAW DFT, with waves that fade out about a cutoff of 510 eV and end at 561, a shifted 2×2×1 k-mesh and 0.2 eV of Gaussian smearing, extrapolated to none. The meta-GGA r²SCAN relaxed all the atoms. The screened hybrid HSE06, the meta-GGA LAK and the GGA PBEsol are single points on its structures. Each functional's last run had a search for lower electronic states, and a free spin unless a note says otherwise. A hybrid gives the oxide the widest gap of these, and is the least suited to the metal. The learned potential PET-MAD tried it in 14 voids of this region, and relaxed 32 more starts around the best. r²SCAN relaxed 5 of the resulting forms. Before r²SCAN's lowest form was chosen, another learned potential relaxed 64 distortions of the best so far, and r²SCAN relaxed 2 of the new forms that it gave. The lattice is the clean stack's. Every formation energy includes r²SCAN's step to a 4×4×1 mesh, which is +0.05 eV. The oxide's band edges are its bulk's in the same functional, lined up by the potential at its inner atoms. A glass's lie in the tails of its bands. The cell is neutral, so any charge on the defect comes from the electrodes, whose Fermi level sets it. Every value is for this cell's 8.6 × 10¹³ defects per cm², with no correction to a lone defect. Inside the oxide that density favours smaller charges, lowers a positive defect's levels and raises a negative one's. No value has vibrations or temperature.", "known_errors": "Against 10 measured barriers for electrons, in stacks with stoichiometric interfaces, HSE06 was 1.34 eV off on average (42% of their size), mostly too low. That failed our check, as it did no better between like cases than predicting no change. Against 8 measured barriers for electrons, in stacks with oxidised interfaces, HSE06 was 0.80 eV off on average (25% of their size), mostly too low. That failed our check, as it did no better between like cases than predicting no change. A defect's shift of the barrier had the measured sign in 9 of 9 cases in HSE06, as a median over sites, though 7 of those medians were under 0.1 eV. No formation energy or size of a shift was checked. Where this model's barriers differ from a real gate's, a defect inside the oxide can take another charge there, and its energy differs by about its charge times that. In r²SCAN, doubling the cell's area (at one k-point) lowered the formation energies of charged defects inside the oxide by 0.07 to 0.21 eV in HfO₂ (four cases, averaging 3.5% of their mean size) and by 0.4 to 0.5 eV in SiO₂ (three, 23%). It moved two in amorphous Al₂O₃ by −0.1 and +0.7 eV, the second of which had rebuilt the small cell's glass, and two at an interface by up to 0.06 eV. A harder search, from other random starts, agreed within 0.02 eV in 22 of 23 sampled cases, and lowered one O vacancy in a glass by 1.4 eV (23%). Both used only PET-MAD. Further starts from another learned potential lowered 5 of 50 cases by over 0.1 eV, by a median of 0.4 eV (19%) and up to 4.8, and the method says whether this case had those. No search annealed, so a lower form can still be missed, above all in a glass.", "notes": ["In r²SCAN the bonding also changed over 5 Å from the defect (Hf133–O141), which is particular to this model, and the bands' shifts include that dipole."], "conventions": "A formation energy exchanges atoms with α-rhombohedral B. A solid element has its r²SCAN structure and no spin. Edges and peaks count from the Fermi level, and the near atoms' places from the defect, with z rising through the oxide from interface 1 to 2. The barrier runs from the Fermi level to the oxide's conduction edge. The bands' shift fades towards a far electrode because the two are shorted. The barrier's shift follows that of the bands back to the nearer interface, and a positive one raises the electrode's effective work function. A peak is one in the density of Kohn–Sham states on the oxide's atoms near the defect, between −5 and +2.8 eV, and isn't a charge transition level. An orbital of both spins that lay wholly on those atoms would count as two states.", "formation_energy_eV": {"HSE06": 1.34, "LAK": 2.06, "r²SCAN": 1.43, "PBEsol": 0.8}, "shift_of_that_barrier_eV": {"HSE06": -0.49, "LAK": -0.47, "r²SCAN": -0.46, "PBEsol": -0.41}, "agreement_of_the_functionals": {"formation_energy": "the same sign in all, with a spread of 1.26 eV, or 90% of its mean size", "shift_of_the_barrier": "the same sign in all, with a spread of 0.08 eV, or 17% of its mean size"}, "relaxed_structure": {"r²SCAN": {"bonds_angstrom": {"B312": {"O214": 1.41, "O308": 1.42, "N114": 1.42}}, "new_bonds_between_host_atoms_angstrom": {"O166–Hf205": 2.48}, "broken_bonds_angstrom": {"Hf133–O141": 2.87}, "largest_move_of_a_host_atom_angstrom": {"within 5 Å": 0.37, "beyond": 0.21}, "near_atoms_angstrom": {"B312": [0.0, 0.0, 0.0], "O214": [1.15, 0.59, 0.55], "O308": [-0.25, -1.27, 0.58], "N114": [-0.53, 0.32, -1.28], "Ti118": [1.73, 0.72, -1.57], "Ti125": [-0.08, -1.92, -1.56], "O177": [-0.9, 2.38, 0.66], "Hf205": [1.9, -1.52, 1.12], "N113": [1.96, -1.37, -1.27], "O206": [-2.97, -0.09, 0.71], "Ti119": [-0.92, 2.53, -1.51], "Ti126": [-2.73, -0.1, -1.53], "Hf174": [1.07, 2.87, 0.79], "Hf201": [-2.32, -2.04, 0.75], "N108": [1.17, 2.8, -1.36], "O208": [-0.95, 0.45, 3.16], "N122": [-2.19, -2.18, -1.37]}}}, "other_minima_without_the_electronic_search": {"r²SCAN": [{"eV_higher": 0.18, "bonded_to": "three O and one N"}, {"eV_higher": 0.24, "bonded_to": "two O and one N"}, {"eV_higher": 0.4, "bonded_to": "two O and one N"}, {"eV_higher": 0.66, "bonded_to": "one N, one O and one Ti"}]}, "electrons": {"HSE06": {"oxide_edges_nearest_the_defect_in_the_clean_stack_eV": {"valence": -4.18}, "those_edges_as_the_layer_of_defects_shifts_them_eV": {"valence": -4.55, "conduction": 1.01}, "peaks_that_it_adds_in_that_gap": "none found", "bader_electrons_gained_by_the_electrode": 1.72, "bader_charges": {"B312": 2.32, "O214": -1.56, "O308": -1.54, "N114": -2.12}, "their_changes_from_the_clean_stack": {"O214": -0.21, "O308": -0.2, "N114": -0.38}, "spin_on_the_near_atoms_muB": 0.0, "shift_of_the_oxide's_bands_eV_by_distance_from_that_interface": {"5 Å": -0.37, "8 Å": -0.43, "11 Å": -0.42, "15 Å": -0.31, "19 Å": -0.12}}, "LAK": {"oxide_edges_nearest_the_defect_in_the_clean_stack_eV": {"valence": -3.49}, "those_edges_as_the_layer_of_defects_shifts_them_eV": {"valence": -3.85, "conduction": 0.74}, "peaks_that_it_adds_in_that_gap": "none found", "bader_electrons_gained_by_the_electrode": 1.74, "bader_charges": {"B312": 2.36, "O214": -1.57, "O308": -1.55, "N114": -2.15}, "their_changes_from_the_clean_stack": {"O214": -0.22, "O308": -0.21, "N114": -0.39}, "spin_on_the_near_atoms_muB": 0.0, "shift_of_the_oxide's_bands_eV_by_distance_from_that_interface": {"5 Å": -0.37, "8 Å": -0.42, "11 Å": -0.41, "15 Å": -0.3, "19 Å": -0.11}}, "r²SCAN": {"oxide_edges_nearest_the_defect_in_the_clean_stack_eV": {"valence": -3.34}, "those_edges_as_the_layer_of_defects_shifts_them_eV": {"valence": -3.68, "conduction": 0.76}, "peaks_that_it_adds_in_that_gap": "none found", "bader_electrons_gained_by_the_electrode": 1.68, "bader_charges": {"B312": 2.33, "O214": -1.55, "O308": -1.53, "N114": -2.1}, "their_changes_from_the_clean_stack": {"O214": -0.23, "O308": -0.22, "N114": -0.4}, "spin_on_the_near_atoms_muB": 0.0, "shift_of_the_oxide's_bands_eV_by_distance_from_that_interface": {"5 Å": -0.35, "8 Å": -0.41, "11 Å": -0.39, "15 Å": -0.29, "19 Å": -0.11}}, "PBEsol": {"oxide_edges_nearest_the_defect_in_the_clean_stack_eV": {"valence": -2.91}, "those_edges_as_the_layer_of_defects_shifts_them_eV": {"valence": -3.21, "conduction": 0.68}, "peaks_that_it_adds_in_that_gap": "none found", "bader_electrons_gained_by_the_electrode": 1.58, "bader_charges": {"B312": 2.23, "O214": -1.49, "O308": -1.48, "N114": -2.0}, "their_changes_from_the_clean_stack": {"O214": -0.23, "O308": -0.22, "N114": -0.4}, "spin_on_the_near_atoms_muB": 0.0, "shift_of_the_oxide's_bands_eV_by_distance_from_that_interface": {"5 Å": -0.31, "8 Å": -0.36, "11 Å": -0.35, "15 Å": -0.26, "19 Å": -0.09}}}, "run_times": ["survey of an interstitial's places with the learned potential PET-MAD (312 atoms): 223 s on 16 vCPUs (AMD EPYC).", "search of the defect's forms with the learned potential PET-MAD (312 atoms): 475 s on 16 vCPUs (AMD EPYC).", "relaxation with r²SCAN, 8 runs (311 to 312 atoms): 142 to 1,607 s each on 16 vCPUs (AMD EPYC, AMD EPYC 9755, Intel Xeon, Intel Xeon 6975P-C).", "single point with r²SCAN, 4 runs (311 to 312 atoms): 472 to 1,323 s each on 32 vCPUs (AMD EPYC, Intel Xeon).", "relaxations with a learned potential, and not DFT (312 atoms): 9 s on one shared H100.", "single point with HSE06, 2 runs (311 to 312 atoms): 339 to 389 s each on one H100.", "run in the DFT code that needed a larger machine (312 atoms): 1,385 s on 60 vCPUs (AMD EPYC).", "single point with LAK, 2 runs (311 to 312 atoms): 738 to 2,527 s each on 32 vCPUs (AMD EPYC, AMD EPYC 9755).", "single point with PBEsol, 2 runs (311 to 312 atoms): 500 to 1,586 s each on 32 vCPUs (AMD EPYC, AMD EPYC 9755)."]}